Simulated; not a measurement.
{"formula": "Cs3As5O9", "space_group": "P31m", "property": "band gap", "method": {"name": "HSE06, without phonons or spin–orbit coupling, but for the values that name the coupling", "program": "dft"}, "values": {"band_gap_eV": 4.46, "gap_type": "indirect", "valence_top_at": "Γ", "conduction_bottom_at": "A", "least_direct_gap_eV": 4.53, "least_direct_gap_at": "A", "band_gap_with_spin_orbit_eV": 4.45}, "structure": {"cell": {"a": 8.586, "c": 6.039}, "sites": [["Cs", "3c", 0.3703, 0, 0], ["As", "2b", "1/3", "2/3", 0.473], ["As", "3c", 0.7385, 0, 0.5046], ["O", "3c", 0.6822, 0, 0.2386], ["O", "6d", 0.1839, 0.7123, 0.629]], "relaxed_in": "r²SCAN", "starting_structure": "a measured one from the Crystallography Open Database"}, "ground_state": {"method": "r²SCAN", "program": "dft", "energy_above_hull_meV_per_atom": 0, "band_gap_eV": 3.68, "magnetic_order": "none"}, "notes_on_the_results": {"notes": ["The gap with spin–orbit coupling is HSE06's, less the 0.01 eV that the coupling takes from the gap in r²SCAN on this structure."], "on_the_method": {"known_error": "In our tests on crystals other than halides to which it gave 4 to 6 eV, HSE06 missed 14 measured band gaps by 0.4 eV on average, nearly always too narrow, and 28 edges of absorption by as much, either way."}}, "run_times": {"this_property": ["HSE06 single point with band energies (17 atoms, 12 k-points, bands at 2 k-points): 16 s on 16 vCPUs (AMD EPYC).", "r²SCAN+SOC single point with band energies (17 atoms, 36 k-points, with a search for the band edges over many further k-points): 68 s on 16 vCPUs (AMD EPYC).", "Together these used 22 vCPU-minutes.", "Of these, the runs added for a study of the band edges with spin–orbit coupling (methods run: r²SCAN+SOC) used 18 vCPU-minutes.", "A calculation may also rest on runs that weren't added for it."]}}